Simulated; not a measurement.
{"formula": "Ba3Zn4Ge4", "space_group": "Immm", "property": "plasma frequency and Fermi velocity", "method": {"name": "r²SCAN", "program": "The DFT code and BoltzTraP2 26.3.1", "known_error": "In our tests on 28 metals, its plasma frequencies missed the measured ones by 13% in the median and were mostly too high, most of all in the magnets Fe and FeSn, at 1.7 and 2.6 times the measured."}, "notes": ["BoltzTraP2 interpolated the bands from 2568 irreducible k-points. The sums over the Fermi surface are at 300 K, without spin–orbit coupling. The plasma frequency is Drude's, unscreened. All electrons are taken to have one mean free path λ, which isn't calculated. Correlations that make electrons heavier are left out."], "values": {"plasma_frequency_eV": 2.27, "rms_fermi_velocity_1e5_m_per_s": 4.62, "resistivity_times_mean_free_path_1e-16_ohm_m2": 47.9, "lowest_plasma_frequency_eV": 1.01, "highest_plasma_frequency_eV": 2.82, "resistivity_times_mean_free_path_along_best_axis_1e-16_ohm_m2": 31.3, "resistivity_times_mean_free_path_along_worst_axis_1e-16_ohm_m2": 220}, "structure": {"cell": {"a": 4.434, "b": 4.795, "c": 25.576}, "sites": [["Ba", "2a", 0, 0, 0], ["Ba", "4j", 0.5, 0, 0.1523], ["Zn", "4i", 0, 0, 0.2521], ["Zn", "4j", 0.5, 0, 0.4032], ["Ge", "4i", 0, 0, 0.4492], ["Ge", "4j", 0.5, 0, 0.3035]], "relaxed_in": "r²SCAN", "starting_structure": "a calculated one from the Open Quantum Materials Database"}, "ground_state": {"method": "r²SCAN", "program": "dft", "energy_above_hull_meV_per_atom": 9, "magnetic_order": "none"}, "notes_on_the_results": {"notes": ["The plasma frequency is 2.82 eV along a, 2.53 along b and 1.01 along c, with a root mean square of 2.27. On their own k-mesh, these sums have 0.23 states per eV and atom at the Fermi level.", "The resistivity times λ is 31.3 × 10⁻¹⁶ Ω m² along a, 38.2 along b and 220 along c, with a harmonic mean of 47.9."]}, "run_times": {"this_property": ["r²SCAN single point with band energies, 9 runs (11 atoms, 160 k-points): from 12 s (bands at 147 k-points) to 1.8 min (bands at 2,568 k-points) on 16 vCPUs (AMD EPYC), summing to 5.3 min.", "BoltzTraP2, band interpolation and Boltzmann transport, 5 runs (11 atoms, 4 bands): from 3 s (67 irreducible k-points) to 46 s (2,568 irreducible k-points) on 4 vCPUs (AMD EPYC), summing to 62 s.", "Together these used 89 vCPU-minutes."]}}